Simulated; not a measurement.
{"material": "amorphous W₅₀Mo₃₁Si₁₉", "nominal_atomic_percent": {"Mo": 31.0, "Si": 19.0, "W": 50.0}, "how_its_cells_were_made": "The learned potential PET-MAD-S 1.6 cooled 6 melts of about 100 atoms (starting temperature 2900 to 3300 K) at 32 to 37 K/ps, with its pressure corrected to DFT's, to 45% of their starting temperature, and then to 300 K in a few ps. VASP, in r²SCAN at one k-point, without spin, then relaxed each glass's atoms and volume at 0 K. So fast a quench leaves more disorder than a real glass has, and the composition may really crystallise or unmix.", "cells": 4, "density": {"method": "The volume that VASP's r²SCAN gave after the learned potential's quench.", "known_error": "Against 31 measured amorphous metals it was 3% high on average, and its root-mean-square error in a change was 9%.", "g_per_cm3": 13.6}, "resistivity": {"method": "Calculated by the Kubo–Greenwood formula, in r²SCAN without spin, by our plane-wave PAW DFT code, at 500 eV on a shifted 3×3×3 mesh. The formula's delta function is broadened to a half-width of 0.1 eV at 1/e of its height. The cells' conductivities are averaged over the axes and then over the cells. The structure is VASP's relaxed one, with no thermal motion, so the temperature enters only by the Fermi function. Spin–orbit coupling, localisation beyond the cell, and a real sample's impurities, voids and surfaces are left out.", "known_error": "It narrowly missed our bar on 93 measured amorphous metals with under 40% of Mn, Fe and Co. It was about 10% low on average, and the root-mean-square error of the logarithm was 26% (32% among films), against 53% for one constant. By a split made afterwards, the 71 that are based on transition metals give 21% against 28%, with 83% of clearly different pairs in the right order, where our bar is 85%. All ten that measure over 300 µΩ cm came out at 0.4 to 0.7 of that. Only one of the 93 held nitrogen, and none was a boride or phosphide of an early transition metal.", "numerical_tests": "In tests on other cells, a 4×4×4 mesh moved seven resistivities by −2 to +7%. In PBEsol, 200 atoms moved three glasses' by about 1%, and raised a better conductor's by 19%. Our own sum on VASP's matrix elements agreed within 3% in three cells, in r²SCAN and PBEsol.", "cautions": ["Some of these results are doubtful; see the notes after them."], "at_300_k_microohm_cm": 154.0, "its_standard_error_over_the_cells": 4.0, "by_cell_microohm_cm": {"1": 145.0, "2": 150.0, "3": 161.0, "4": 161.0}, "at_other_broadenings_microohm_cm": {"0.05 eV": 160.0, "0.2 eV": 147.0, "0.4 eV": 141.0}, "notes_on_the_results": {"cautions": ["In cells 3 and 4, the program found no broadening at which the conductivity is level at 300 K.", "Among the checked alloys that were calculated at 100 to 200 µΩ cm, one constant did as well as this method (22%), so a small difference from another such alloy may not be real."]}}, "thermal_conductivity": {"method": "The electrons' part is from the same Kubo–Greenwood sums, in r²SCAN without spin, by our plane-wave PAW DFT code. The vibrations' part is by the harmonic theory of Allen and Feldman, in r²SCAN without spin, by our plane-wave PAW DFT code. That relaxed the atoms of cells 1 and 2 again, and found the force constants by perturbation theory, at 500 eV and Γ with the levels smeared by 0.2 eV. They were interpolated to 4×4×4 wavevectors, and the theory's delta function was given a standard deviation of 0.53 to 0.54 meV. The structure is frozen at every temperature. Anharmonicity and the long free paths of sound waves are left out.", "known_error": "It failed our check on 17 totals from laboratories, with a root-mean-square error of the logarithm of 44%, against 42% for a guess from one resistivity for all. Without one paper's three Fe–Sn films, whose values are indirect, those are 27 and 39%. By a split made afterwards, the seven non-magnetic ones, all bulk glasses of Zr or Pd, give 9 and 15%, but are too few to judge by. The electrons' part has the resistivity's error. In five non-magnetic glasses the vibrations' part was 0.4 to 0.8 of what the measured total leaves after the Wiedemann–Franz law. Only room temperature was compared.", "total_at_300_k_w_per_m_k": 5.28, "electrons_part_at_300_k_w_per_m_k": 4.76, "their_lorenz_number_v2_per_k2": 2.44e-08, "vibrations_part_at_300_k_w_per_m_k": 0.52, "total_by_temperature_w_per_m_k": {"100 K": 2.01, "150 K": 2.86, "200 K": 3.68, "250 K": 4.48, "300 K": 5.28, "400 K": 6.91, "500 K": 8.55, "600 K": 10.2}}, "thermopower": {"method": "The same Kubo–Greenwood sums, in r²SCAN without spin, by our plane-wave PAW DFT code.", "known_error": "It isn't converged in the mesh or the broadening, and halving or doubling that flipped its sign in about a third of 270 alloys. In three papers' nine glasses, eight of them based on Ca or Ga, its sign was right, and its root-mean-square error was 4 µV/K, against 6 for guessing zero. It didn't follow their changes with composition.", "at_300_k_microvolt_per_k": -0.2, "its_standard_error_over_the_cells": 0.9, "at_other_broadenings_microvolt_per_k": {"0.05 eV": -2.3, "0.2 eV": -0.9}}, "density_of_states": {"method": "Our sums over the same levels, in r²SCAN without spin, by our plane-wave PAW DFT code, each broadened by exp(−x²/s²) with s = 0.15 eV, and counting both spins.", "known_error": "It wasn't checked against measurements. A measured Sommerfeld coefficient is larger than the bare one, by the electrons' coupling to vibrations and spins.", "at_the_fermi_level_per_ev_and_atom": 0.62, "bare_sommerfeld_coefficient_mj_per_k2_and_mole_of_atoms": 1.5, "by_depth_below_the_fermi_level_per_ev_and_atom": {"0.5 eV": 0.69, "1 eV": 0.79, "1.5 eV": 0.88, "2 eV": 0.96, "2.5 eV": 1.07, "3 eV": 1.11, "3.5 eV": 0.97, "4 eV": 0.86, "4.5 eV": 0.71, "5 eV": 0.63, "5.5 eV": 0.51, "6 eV": 0.41, "6.5 eV": 0.31, "7 eV": 0.2, "7.5 eV": 0.08, "8 eV": 0.0}}, "thermodynamics": {"method": "Our harmonic sums over the modes of cells 1 and 2, in r²SCAN without spin, by our plane-wave PAW DFT code, at constant volume and with no part for electrons or spins.", "known_error": "They weren't checked against measurements. They leave out anharmonicity, expansion, the glass transition and the configurational entropy.", "heat_capacity_j_per_g_k": {"100 K": 0.118, "150 K": 0.15, "200 K": 0.166, "250 K": 0.176, "300 K": 0.181, "400 K": 0.188, "500 K": 0.191, "600 K": 0.192}, "vibrational_entropy_at_300_k_j_per_k_and_mole_of_atoms": 32.7, "zero_point_energy_mev_per_atom": 34.4}, "notes_on_the_results": {"remarks": ["2 melts gave no relaxation. The relaxation stalled."]}, "run_times": ["r²SCAN ground state and Kubo–Greenwood sums in our DFT code, 4 runs (100 atoms): 209 to 260 s each on 16 vCPUs (AMD EPYC).", "r²SCAN relaxation, perturbation theory and Allen–Feldman sums in our DFT code, 2 runs (100 atoms): 757 to 788 s each on 16 vCPUs (AMD EPYC)."]}